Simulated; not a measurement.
{"formula": "Zr6Rh2N", "space_group": "C2/m", "property": "plasma frequency and Fermi velocity", "method": {"name": "r²SCAN", "program": "The DFT code and BoltzTraP2 26.3.1", "known_error": "In our tests on 28 metals, its plasma frequencies missed the measured ones by 13% in the median and were mostly too high, most of all in the magnets Fe and FeSn, at 1.7 and 2.6 times the measured."}, "notes": ["BoltzTraP2 interpolated the bands from 2620 irreducible k-points. The sums over the Fermi surface are at 300 K, without spin–orbit coupling. The plasma frequency is Drude's, unscreened. All electrons are taken to have one mean free path λ, which isn't calculated. Correlations that make electrons heavier are left out."], "structure": {"cell": {"a": 11.229, "b": 3.344, "c": 9.028, "beta": 90.09}, "sites": [["Zr", "4i", 0.0649, 0, 0.7642], ["Zr", "4i", 0.3679, 0, 0.5557], ["Zr", "4i", 0.3688, 0, 0.9406], ["Rh", "4i", 0.2404, 0, 0.2667], ["N", "2a", 0, 0, 0]], "relaxed_in": "r²SCAN", "starting_structure": "a calculated one from the Alexandria database"}, "values": {"plasma_frequency_eV": 2.92, "rms_fermi_velocity_1e5_m_per_s": 2.68, "resistivity_times_mean_free_path_1e-16_ohm_m2": 16.7, "lowest_plasma_frequency_eV": 2.62, "highest_plasma_frequency_eV": 3.38, "resistivity_times_mean_free_path_along_best_axis_1e-16_ohm_m2": 13.4, "resistivity_times_mean_free_path_along_worst_axis_1e-16_ohm_m2": 19.8}, "ground_state": {"method": "r²SCAN", "program": "dft", "energy_above_hull_meV_per_atom": 10, "magnetic_order": "none"}, "notes_on_the_results": {"notes": ["The plasma frequency is 3.38 eV along b, 2.71 at 25° from [101] and 2.62 at 12° from [10−1], with a root mean square of 2.92. On their own k-mesh, these sums have 0.86 states per eV and atom at the Fermi level.", "The resistivity times λ is 13.4 × 10⁻¹⁶ Ω m² along b, 18.3 at 10° from [101] and 19.8 at 2° from [10−1], with a harmonic mean of 16.7."]}, "run_times": {"this_property": ["r²SCAN single point with band energies, 8 runs (9 atoms, 288 k-points): from 10 s (bands at 124 k-points) to 26 s (bands at 1,310 k-points) on 16 vCPUs (AMD EPYC), summing to 2.4 min.", "BoltzTraP2, band interpolation and Boltzmann transport, 4 runs (9 atoms, 8 bands): from 3 s (124 irreducible k-points) to 32 s (2,620 irreducible k-points) on 4 vCPUs (AMD EPYC), summing to 43 s.", "Together these used 42 vCPU-minutes."]}}